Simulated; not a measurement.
{"molecule": "Mo(CO)5", "what": "The cross section and rate for the ionisation of pentacarbonylmolybdenum by electrons, with its polarisability, in the gas", "formula": "C5MoO5", "ligands": {"CO": "carbonyl"}, "about": "Each species is calculated as one molecule in vacuum, in its lowest form found. Molecules are chosen to fill series, and some have never been made.", "series": ["The ions of M(CO)5, in the gas", "The ions of Mo(CO)4L (L neutral), in the gas", "The ions of Mo(CO)ₙ, in the gas", "The ions of Mo(CO)₅₋ₙ(PF3)ₙ, in the gas"], "method": {"structure": "The lowest form found of the neutral, a singlet, from starts that the learned potential OrbMol-v2 proposed. It was relaxed in ωB97X-D3(BJ), in PySCF.", "cross_section": "The binary-encounter-Bethe (BEB) model of Kim and Rudd (Phys. Rev. A 50, 3954), a formula with no fitted constant, on the binding and kinetic energies of Hartree–Fock orbitals from PySCF 2.15.1. Those are in def2-TZVP. The level with the largest share (100%) of the orbital that ωB97X-D3(BJ)'s ion lacks is moved to ωB97M-V's vertical ionisation energy, as is any that lies above that, and the others keep Hartree–Fock's energies, which are often too deep. The rates depend strongly on those levels, so they're rougher than the peak. It's the total over all the ions that a collision gives, but leaves out excitation followed by autoionisation. Orbitals of like energies are listed together. Atoms beyond Ne have that basis uncontracted, and SBKJC core potentials, after Huo and Kim (Chem. Phys. Lett. 319, 576). Ionisation from those cores is left out.", "on_G₀W₀'s_levels": "The same sum, on ωB97X-D3(BJ)'s orbitals in that basis, with their binding energies from PySCF's G₀W₀ (density-fitted, by analytic continuation), and with no level moved. Each estimates a band of the photoelectron spectrum, without spin–orbit coupling, though beyond about 20 eV a real band often breaks up into satellites. Levels that DFT puts deeper than 40 eV only keep DFT's energies, and are marked so. A level's make-up is Löwdin's, in the free atoms' orbitals.", "dipole_and_polarisability": "ωB97M-V without its VV10 term, in PySCF, with all electrons in x2c-TZVPPall and diffuse functions. The polarisability is the electronic part alone, from the dipole in small static fields."}, "checks_against_measurements": ["On 1 measured peak cross section of a transition metal's compound, BEB on Hartree–Fock's levels is off by 0.30 Å² (2.0%), but that is too few to judge. BEB on G₀W₀'s levels is off by 9.7%.", "The rates, and the cross sections away from the peak, aren't checked.", "On 23 measured first photoelectron bands of transition metals' compounds (mostly closed shells), G₀W₀ is off by a mean of 0.25 eV (2.6%) and at most 0.7 eV, which passes the limit of 5% that was set beforehand. Their deeper levels aren't checked.", "On 16 measured polarisabilities (of hydrides, halides, three metallocenes and OsO4), ωB97M-V is off by a mean of 0.31 Å³ (3.6%), which passes the limit of 6% that was set beforehand, as do its trends. It had no case like this one, so this counts as unchecked."], "doubts": ["Some of these results are doubtful; see the notes after them."], "vertical_ionisation_energy_eV": {"ωB97M-V": 8.2, "PBE0-D3(BJ)": 8.52, "r²SCAN-D4": 8.64, "B2GP-PLYP-D3(BJ)": 8.59}, "Hartree–Fock_orbitals_[binding_eV,kinetic_eV,electrons]": [[8.9, 44.8, 6, "moved to the ionisation energy"], [16.0, 52.1, 4], [16.8, 52.4, 6], [17.6, 53.3, 8], [17.8, 50.0, 10], [19.0, 48.9, 2], [21.3, 68.4, 2], [22.0, 70.5, 6], [22.6, 61.5, 2], [40.2, 77.0, 2], [41.3, 77.8, 8], [50.1, 49.0, 6], [81.1, 32.5, 2], [309.6, 436.2, 10], [562.0, 794.4, 10]], "BEB_cross_section_Å²": {"10 eV": 0.932, "12 eV": 1.93, "15 eV": 3.17, "20 eV": 5.66, "30 eV": 11.1, "50 eV": 16.2, "70 eV": 18.0, "100 eV": 18.2, "200 eV": 15.4, "500 eV": 9.56, "1000 eV": 5.93}, "its_peak": {"eV": 89, "Å²": 18.3}, "BEB_rate_coefficient_for_Maxwellian_electrons_m³_per_s": {"kT = 2 eV": {"value": 9.5e-16, "with_the_methods'_highest_and_lowest_ionisation_energies": [7.1e-16, 9.5e-16]}, "kT = 3 eV": {"value": 5.2e-15, "with_the_methods'_highest_and_lowest_ionisation_energies": [4.2e-15, 5.2e-15]}, "kT = 5 eV": {"value": 2.6e-14, "with_the_methods'_highest_and_lowest_ionisation_energies": [2.2e-14, 2.6e-14]}, "kT = 10 eV": {"value": 1.2e-13, "with_the_methods'_highest_and_lowest_ionisation_energies": [1.1e-13, 1.2e-13]}}, "on_G₀W₀'s_levels": {"G₀W₀_levels_[binding_eV,kinetic_eV,electrons,make-up]": [[8.2, 47.7, 6, "66% Mo 4d, 22% O 2p"], [13.9, 52.9, 4, "40% C 2s, 27% C 2p"], [14.5, 54.1, 2, "29% O 2p, 22% C 2s"], [15.1, 53.7, 4, "65% O 2p, 30% C 2p"], [15.7, 54.0, 6, "55% O 2p, 25% C 2p"], [16.1, 52.0, 14, "59% O 2p, 30% C 2p"], [18.2, 68.0, 2, "48% O 2p, 21% C 2s"], [18.9, 70.6, 6, "55% O 2p, 21% O 2s"], [19.2, 58.6, 2, "33% O 2p, 28% C 2s"], [33.9, 78.2, 2, "57% O 2s"], [34.8, 79.0, 8, "57% O 2s"], [44.7, 49.2, 6, "96% Mo 4p", "DFT's"], [71.7, 32.9, 2, "93% Mo 4s", "DFT's"], [283.1, 435.4, 10, "99% C 1s", "DFT's"], [525.3, 793.7, 10, "100% O 1s", "DFT's"]], "BEB_cross_section_Å²": {"10 eV": 0.856, "12 eV": 1.81, "15 eV": 3.1, "20 eV": 6.91, "30 eV": 13.3, "50 eV": 19.0, "70 eV": 20.8, "100 eV": 20.9, "200 eV": 17.5, "500 eV": 10.8, "1000 eV": 6.66}, "its_peak": {"eV": 86, "Å²": 21.1}, "BEB_rate_coefficient_for_Maxwellian_electrons_m³_per_s": {"kT = 2 eV": 9.1e-16, "kT = 3 eV": 5.4e-15, "kT = 5 eV": 2.9e-14, "kT = 10 eV": 1.4e-13}, "agreement": "Its first level, at 8.20 eV, is within 1% of ωB97M-V's vertical ionisation energy without its spin–orbit shift. Its peak is 15% above that on Hartree–Fock's levels, and its rate at kT = 3 eV is 3% above theirs."}, "in_ωB97M-V": {"dipole_moment_D": 2.77, "mean_polarisability_Å³": 18.7}, "atoms_in_ωB97X-D3(BJ)_Å": "Mo 0.000 0.000 0.000; C 1.728 0.768 -0.804; O 2.645 1.211 -1.312; C -0.895 0.401 -1.666; O -1.427 0.636 -2.655; C -1.777 -0.743 0.717; O -2.792 -1.136 1.048; C -0.520 1.875 0.662; O -0.843 2.924 0.961; C 0.463 -1.851 -0.764; O 0.679 -2.856 -1.252", "notes_on_the_results": {"doubts": ["ωB97M-V lies 0.32 eV outside the other functionals' range for the vertical ionisation energy, so the main value is unsure. In smaller compounds of transition metals where it did so, CCSD(T) usually lay towards the others."]}, "run_times": ["ωB97X-D3(BJ) relaxations of a neutral species, with its vibrations, and its single points in four functionals and with spin–orbit coupling, and its ions at that structure, its Hartree–Fock orbitals and its dipole in small fields, in PySCF (11 atoms): 2,296 s on 8 vCPUs (Intel Xeon).", "ωB97X-D3(BJ) single points of a neutral and its cation, with the neutral's Hartree–Fock orbitals and G0W0 levels, in PySCF (11 atoms): 178 s on 8 vCPUs (Intel Xeon)."]}